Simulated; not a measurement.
{"formula": "Tl2Dy2NpS6", "space_group": "C2/m", "property": "effective masses", "method": {"name": "r²SCAN+rVV10 without spin–orbit coupling or phonons, as the bare bands' conductivity masses, averaged over each edge's carriers at 300 K", "program": "Our DFT code and BoltzTraP2 26.3.1", "known_error": "We have no test on magnets or on bands as narrow as its electrons', whose masses depend strongly on the functional, and whose real carriers often hop as small polarons."}, "notes": ["A carrier's mass is the harmonic mean over directions.", "The distance to the next band is the least at one k-point, among the states within 0.1 eV of the edge.", "The masses are averaged over magnetic domains.", "Real 4f levels, which are left out, can lie within the gap, and then take the place of a band edge.", "The moments are held in their order, which a real crystal may have lost at 300 K. Another order, even of nearly the same energy, can halve or double a heavy mass.", "In reality an actinide's 5f bands are much changed by spin–orbit coupling and by correlation, which are left out, so the figures for any edge that is made of them are only a rough guide.", "The remaining notes are on the crystal's structure and ground state.", "Dy is calculated as trivalent, with its 4f electrons held in the core, so their moment and levels are left out. Its PAW file is pslibrary's, regenerated with an added f projector that was set by agreement with VASP.", "A partly filled 5f shell has several states in r²SCAN, and a calculation can end in one that is up to 0.1 eV per atom above the lowest, with another gap and another ranking of the magnetic orders.", "The ground state's moments on neptunium are the spins alone, without the orbital moments that spin–orbit coupling brings. The real moments on neptunium, and their order, may be quite different, or they may vanish.", "r²SCAN puts the filled 5f levels of neptunium too high and the empty ones too low, so the real gap may be much wider than r²SCAN's.", "The ground state's values with spin–orbit coupling are our DFT code's without it, plus the changes that VASP finds in r²SCAN, since our DFT code can't add it with our PAW files that hold 4f electrons in the core.", "r²SCAN+rVV10 can choose the wrong magnetic order, or give one to a crystal that really has none."], "values": {"electron_mass_mₑ": 4.9, "electron_masses_by_direction_mₑ": {"along a": 3.2, "along b": 3.8, "normal to the ab plane": 23}, "electron_density_of_states_mass_mₑ": 5.0, "effective_density_of_conduction_states_at_300_K_per_cm3": 2.8e+20, "distance_to_the_next_conduction_band_of_its_spin_eV": 0.0, "hole_mass_mₑ": 2.4, "hole_masses_by_direction_mₑ": {"at 3° from c": 1.8, "along b": 2.8, "at 3° from the normal to the bc plane": 3.1}, "hole_density_of_states_mass_mₑ": 3.3, "effective_density_of_valence_states_at_300_K_per_cm3": 1.5e+20, "distance_to_the_next_valence_band_of_its_spin_eV": 0.01}, "structure": {"cell": {"a": 6.887, "b": 11.937, "c": 7.805, "beta": 107.4}, "sites": [["Tl", "4g", 0, 0.1688, 0], ["Dy", "4h", 0, 0.3335, 0.5], ["Np", "2c", 0, 0, 0.5], ["S", "4i", 0.2607, 0, 0.3021], ["S", "8j", 0.2302, 0.1651, 0.6968]], "relaxed_in": "r²SCAN+rVV10", "starting_structure": "a calculated one from the Alexandria database"}, "ground_state": {"method": "r²SCAN+rVV10", "program": "our DFT code", "energy_above_hull_meV_per_atom": 26, "magnetic_order_without_4f_moments": "antiferromagnetic"}, "notes_on_the_results": {"notes": ["The magnetic cell is twice as large as the crystal's primitive cell. That folds the bands, so the next band can be the same one, brought from another wavevector."]}, "run_times": {"this_property": ["Our DFT code, r²SCAN+rVV10 single point with band energies, 6 runs (22 atoms, 80 k-points, spin-polarised): from 6.6 min (bands at 46 k-points) to 19 min (bands at 283 k-points) on 16 vCPUs (Intel Xeon), summing to 75 min.", "BoltzTraP2, band interpolation and Boltzmann transport (22 atoms, 18 bands, 556 irreducible k-points): 8 s on 4 vCPUs (AMD EPYC).", "Together these used 20 vCPU-hours."]}}